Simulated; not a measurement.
{"material": "amorphous SiO₂/largely crystalline HfO₂ with an oxide layer of 50% Lu and 50% Ti", "family": "dipole layers between amorphous silica and largely crystalline hafnia", "design": {"dopant": "Lu", "codopant": "Ti", "share": 50}, "added_cations_1e14_per_cm2": {"Lu": 3.63, "Ti": 3.63}, "method": "Learned potentials made this structure. NEP89 quenched the two films, and PET-MAD relaxed them, and then, with every mass set to 25 u, melted the middle of the stack at 5000 K, held it at 3200 K for 4.5 ps, cooled it to 1400 K in 9 ps and then to 100 K, and relaxed it. r²SCAN at 500 eV (PAW, Γ point, dipole correction) then relaxed it for up to 12 steps, towards 0.12 eV/Å. Atoms tagged 0 stayed where the potentials put them, and those tagged 2 moved as one body. The undoped stacks' and crystalline oxides' values were calculated beforehand in the DFT code, with the same PAW files. A threshold shift is the vacuum step of a blank, which is the same stack with a layer of HfO₂, less this stack's.", "check_against_measurements": "This method missed its check: for six elements, differences between mean shifts were 0.32 V off, where 0.25 was allowed and predicting no change gives 0.44. That supports a large change's direction, and not its size. The other quantities are unchecked. No measured shift was compared for Lu. Measured with Ti alone, in other stacks: about +0.25 V for 1 nm of its oxide (Maeng et al., Applied Physics Letters 96, 082905, 2010).", "limits": "There is no silicon channel, gate metal or fixed charge, and the layer was put at the interface by hand. The potentials have no explicit long-range electrostatics. PET-MAD's energies favour large dipoles more than r²SCAN's do, so it probably exaggerates differences between layers. The slab's free faces can set its gap. The melt's height is fixed by an assumed volume for each oxide, which the added thickness mostly repeats.", "note": "This is one small glass. Its step scatters from glass to glass by 0.6 to 1.2 V, depending on the layer, so only the mean of many is a prediction. A state's shares are as the DFT code divides it among the atoms, and another division would give other shares.", "zero_of_the_shifts": "The blank only adds HfO₂ to HfO₂, which should shift nothing, yet its vacuum step lies 0.26 ± 0.05 V from that of the stack with no layer, for an unknown cause. So the zero of these shifts is unsure by about that much, and those from the blank were mostly more negative than the measured ones. This layer's mean shift is negative from the blank and positive from the stack with no layer, so the calculation doesn't show which way it moves a threshold.", "threshold_shift_of_all_cells_V": {"mean": -0.128, "standard_error": 0.069, "cells": 127, "mean_from_the_stack_with_no_layer": 0.135}, "r2SCAN": {"vacuum_step_hafnia_less_silica_eV": -1.157, "slab_gap_eV": 2.393, "highest_filled_state_shares": {"O": 0.95, "Si": 0.01, "Hf": 0.04, "Ti": 0.0, "Lu": 0.0}, "lowest_empty_state_shares": {"O": 0.19, "Si": 0.01, "Hf": 0.0, "Ti": 0.79, "Lu": 0.01}, "threshold_shift_V": -0.487, "largest_force_left_eV_per_angstrom": 0.514, "dopants": {"Lu": {"effective_coordination_number": 6.12, "oxygen_bond_angstrom": 2.282, "share_of_its_oxygens_on_Si": 0.18, "share_of_its_oxygens_on_Hf": 0.68}, "Ti": {"effective_coordination_number": 4.51, "oxygen_bond_angstrom": 1.889, "share_of_its_oxygens_on_Si": 0.35, "share_of_its_oxygens_on_Hf": 0.47}}, "Si_O_Si_bridges": 43, "oxygens_on_one_Si": 10, "O_O_bonds": 0}, "structure_from_the_learned_potentials": {"cell_angstrom": [10.5, 10.5, 29.0], "elements": "O Si Si O O Si Si O O Si O O Si O O O O O Si O O O O O O O O O Si O O Si O O O Si Si O O O Si O O O Si O O Si O O Si Si Si O Si O O O O Si O O Si Si Si O Si Si O O O O O O Hf O Hf Hf O O O O Hf Hf O Hf O O O O O O Hf Hf O O Hf Hf O O Hf O O Hf Hf O O O O Hf Hf O O Hf O O Hf O O O O O Hf O O Hf O Hf O Hf O O O O Hf O O O Hf O O O O Hf O O Ti O Lu Lu Ti O O O O O Ti O Lu Lu O O O Ti O O", "tags": "0111010000010110100011110101010100000000111101111010001110010101110110011122112221212211122212112211221222211112112111221212121112222212112211211111111111111111111111", "positions_angstrom": [[0.079, 10.281, 7.832], [8.633, 4.0, 11.302], [6.998, 6.132, 10.759], [1.55, 6.389, 10.247], [1.404, 2.57, 7.628], [6.852, 3.71, 9.206], [5.028, 10.358, 7.196], [2.867, 2.865, 5.518], [10.083, 4.404, 7.852], [9.795, 4.608, 6.24], [2.537, 8.238, 8.601], [8.403, 3.712, 9.719], [1.362, 2.436, 6.007], [8.679, 2.53, 11.928], [4.473, 1.001, 10.982], [9.0, 10.304, 5.673], [8.36, 6.902, 10.332], [5.268, 10.115, 8.776], [1.043, 3.939, 8.428], [8.203, 4.44, 5.889], [8.576, 9.278, 9.463], [5.975, 7.087, 11.555], [2.236, 4.498, 11.96], [0.224, 8.424, 10.401], [4.459, 1.349, 6.893], [9.428, 0.408, 12.873], [0.972, 0.906, 5.616], [4.215, 8.887, 10.872], [0.024, 10.211, 6.195], [1.796, 9.527, 13.99], [4.045, 9.175, 6.664], [5.342, 2.196, 11.698], [6.815, 3.069, 7.672], [0.403, 8.743, 5.674], [2.076, 5.134, 8.033], [9.358, 0.05, 8.884], [3.682, 5.298, 8.255], [0.218, 3.483, 5.48], [10.279, 6.094, 5.791], [7.656, 1.917, 5.554], [4.62, 7.855, 12.06], [2.278, 5.644, 14.29], [7.343, 5.691, 17.562], [1.132, 3.49, 9.921], [0.621, 7.326, 6.414], [3.853, 5.283, 9.877], [2.204, 0.009, 16.46], [5.128, 10.139, 10.392], [6.569, 9.941, 11.127], [2.228, 7.192, 6.203], [9.868, 1.441, 11.735], [4.264, 2.882, 6.364], [7.805, 0.562, 6.418], [8.265, 0.832, 7.963], [0.898, 3.717, 11.469], [6.003, 2.902, 10.346], [6.461, 5.315, 9.417], [6.435, 10.212, 6.414], [4.238, 3.925, 7.622], [1.938, 6.522, 15.586], [4.31, 6.599, 7.502], [3.489, 6.697, 12.086], [3.308, 7.849, 7.212], [2.808, 5.755, 11.014], [1.148, 7.663, 9.3], [9.881, 0.898, 10.196], [7.058, 3.302, 6.102], [9.087, 8.318, 10.682], [7.467, 4.975, 11.835], [5.545, 3.432, 5.485], [0.199, 7.421, 7.998], [10.09, 4.636, 11.673], [7.11, 1.708, 17.486], [7.081, 3.788, 15.874], [4.248, 3.721, 21.994], [0.366, 3.723, 23.469], [6.002, 8.951, 19.372], [3.44, 7.16, 17.986], [5.664, 5.476, 21.512], [3.134, 5.47, 21.706], [2.808, 0.219, 23.517], [4.42, 3.128, 12.651], [6.912, 1.97, 23.095], [0.486, 5.34, 19.454], [8.386, 5.471, 21.707], [6.913, 8.969, 23.095], [4.464, 1.909, 17.786], [2.399, 5.88, 19.168], [4.519, 3.876, 15.532], [8.057, 7.219, 23.518], [5.617, 3.724, 23.466], [5.661, 1.973, 21.509], [3.118, 3.969, 18.315], [1.663, 8.968, 23.096], [8.76, 8.712, 12.208], [9.702, 3.664, 19.842], [1.663, 5.469, 23.097], [4.25, 7.221, 21.996], [4.549, 0.173, 15.338], [1.83, 2.606, 14.719], [1.663, 1.97, 23.095], [0.367, 0.223, 23.468], [9.846, 1.883, 17.647], [9.5, 3.72, 21.995], [9.499, 7.222, 21.995], [0.366, 7.225, 23.471], [0.412, 1.974, 21.511], [6.962, 3.716, 19.336], [9.719, 0.308, 19.791], [3.147, 3.87, 14.053], [6.164, 5.647, 19.416], [3.135, 8.97, 21.707], [1.749, 3.65, 19.765], [0.932, 1.426, 16.057], [8.058, 0.219, 23.517], [2.165, 8.589, 18.519], [8.525, 0.209, 17.939], [4.448, 3.626, 19.822], [2.808, 7.217, 23.519], [3.134, 1.972, 21.706], [4.624, 7.203, 19.789], [8.385, 8.971, 21.707], [3.299, 0.054, 18.137], [2.809, 3.72, 23.52], [7.181, 9.202, 17.217], [9.498, 0.221, 21.994], [4.607, 8.97, 17.871], [5.867, 1.954, 19.33], [4.552, 0.235, 19.855], [4.248, 0.221, 21.994], [5.616, 0.225, 23.467], [0.414, 5.475, 21.512], [8.385, 1.972, 21.705], [5.616, 7.224, 23.47], [0.498, 9.118, 19.432], [0.413, 8.974, 21.511], [10.162, 7.212, 19.758], [7.183, 7.362, 19.525], [6.913, 5.469, 23.096], [5.663, 8.974, 21.512], [10.03, 5.202, 17.694], [5.986, 6.828, 15.457], [8.059, 3.719, 23.519], [0.563, 2.062, 19.357], [7.111, 0.176, 19.466], [6.428, 1.486, 12.719], [6.87, 8.5, 15.511], [8.506, 7.876, 15.294], [8.394, 3.698, 17.731], [5.623, 1.949, 15.866], [5.995, 5.196, 16.231], [1.758, 0.384, 19.415], [9.778, 9.076, 17.871], [3.08, 7.745, 15.878], [2.411, 5.569, 16.838], [0.478, 7.224, 15.656], [3.371, 9.355, 14.778], [0.751, 2.236, 12.091], [9.225, 7.108, 17.184], [10.169, 9.128, 14.268], [7.09, 9.828, 14.249], [9.91, 0.208, 15.631], [1.836, 2.468, 17.635], [7.501, 10.429, 12.631], [4.818, 5.405, 17.827], [4.586, 8.564, 13.505]]}, "structure_after_r2SCAN": {"cell_angstrom": [10.5, 10.5, 29.0], "elements": "O Si Si O O Si Si O O Si O O Si O O O O O Si O O O O O O O O O Si O O Si O O O Si Si O O O Si O O O Si O O Si O O Si Si Si O Si O O O O Si O O Si Si Si O Si Si O O O O O O Hf O Hf Hf O O O O Hf Hf O Hf O O O O O O Hf Hf O O Hf Hf O O Hf O O Hf Hf O O O O Hf Hf O O Hf O O Hf O O O O O Hf O O Hf O Hf O Hf O O O O Hf O O O Hf O O O O Hf O O Ti O Lu Lu Ti O O O O O Ti O Lu Lu O O O Ti O O", "tags": "0111010000010110100011110101010100000000111101111010001110010101110110011122112221212211122212112211221222211112112111221212121112222212112211211111111111111111111111", "positions_angstrom": [[0.079, 10.281, 7.832], [8.752, 3.975, 11.361], [7.086, 6.035, 10.688], [1.588, 6.351, 10.256], [1.404, 2.57, 7.628], [6.99, 3.59, 9.228], [5.028, 10.358, 7.196], [2.867, 2.865, 5.518], [10.083, 4.404, 7.852], [9.795, 4.608, 6.24], [2.537, 8.238, 8.601], [8.535, 3.682, 9.769], [1.362, 2.436, 6.007], [8.697, 2.513, 12.016], [4.553, 0.935, 11.051], [9.0, 10.304, 5.673], [8.431, 6.803, 10.191], [5.268, 10.115, 8.776], [1.043, 3.939, 8.428], [8.203, 4.44, 5.889], [8.606, 9.235, 9.422], [6.049, 7.018, 11.399], [2.416, 4.29, 11.755], [0.252, 8.376, 10.406], [4.459, 1.349, 6.893], [9.412, 0.259, 12.776], [0.972, 0.906, 5.616], [4.26, 8.819, 10.754], [0.024, 10.211, 6.195], [2.014, 9.765, 13.902], [4.045, 9.175, 6.664], [5.536, 2.07, 11.709], [6.815, 3.069, 7.672], [0.403, 8.743, 5.674], [2.076, 5.134, 8.033], [9.358, 0.05, 8.884], [3.682, 5.298, 8.255], [0.218, 3.483, 5.48], [10.279, 6.094, 5.791], [7.656, 1.917, 5.554], [4.714, 7.782, 11.908], [2.378, 5.378, 13.844], [8.093, 5.247, 16.844], [1.007, 3.422, 9.897], [0.621, 7.326, 6.414], [3.925, 5.302, 9.846], [2.572, -0.755, 16.303], [5.168, 10.099, 10.378], [6.625, 9.878, 11.085], [2.228, 7.192, 6.203], [9.834, 1.394, 11.731], [4.264, 2.882, 6.364], [7.805, 0.562, 6.418], [8.265, 0.832, 7.963], [0.988, 3.599, 11.471], [6.256, 2.658, 10.347], [6.515, 5.158, 9.425], [6.435, 10.212, 6.414], [4.238, 3.925, 7.622], [2.335, 6.23, 15.191], [4.31, 6.599, 7.502], [3.548, 6.675, 12.022], [3.308, 7.849, 7.212], [2.859, 5.679, 10.991], [1.177, 7.616, 9.293], [9.836, 0.898, 10.184], [7.058, 3.302, 6.102], [9.112, 8.22, 10.58], [7.589, 4.98, 11.847], [5.545, 3.432, 5.485], [0.199, 7.421, 7.998], [10.216, 4.56, 11.786], [8.042, 1.293, 16.851], [7.754, 3.348, 15.178], [5.264, 3.327, 21.339], [1.382, 3.33, 22.813], [6.93, 8.573, 18.705], [4.357, 6.753, 17.325], [6.679, 5.082, 20.856], [4.149, 5.077, 21.051], [3.823, -0.174, 22.862], [4.717, 3.184, 12.521], [7.927, 1.576, 22.439], [1.468, 4.944, 18.775], [9.401, 5.078, 21.051], [7.928, 8.576, 22.439], [5.478, 1.609, 17.261], [3.361, 5.529, 18.514], [5.089, 3.44, 15.316], [9.073, 6.826, 22.863], [6.632, 3.33, 22.811], [6.676, 1.58, 20.854], [4.204, 3.426, 17.586], [2.678, 8.575, 22.441], [8.745, 8.532, 12.132], [10.726, 3.266, 19.219], [2.678, 5.076, 22.442], [5.265, 6.828, 21.34], [4.678, 0.049, 15.262], [2.28, 2.332, 14.375], [2.678, 1.576, 22.439], [1.382, -0.17, 22.812], [10.817, 1.578, 17.044], [10.515, 3.327, 21.339], [10.514, 6.829, 21.339], [1.381, 6.832, 22.815], [1.427, 1.581, 20.856], [7.97, 3.324, 18.678], [10.721, -0.046, 19.163], [3.516, 3.73, 14.009], [7.07, 5.212, 18.792], [4.15, 8.576, 21.051], [2.742, 3.249, 18.946], [1.61, 0.803, 15.495], [9.073, -0.174, 22.862], [3.328, 8.199, 18.146], [9.503, -0.165, 17.378], [5.459, 3.29, 19.199], [3.823, 6.824, 22.864], [4.15, 1.579, 21.05], [5.636, 6.848, 19.107], [9.4, 8.578, 21.051], [4.194, -0.177, 17.468], [3.824, 3.326, 22.865], [8.125, 8.737, 16.971], [10.514, -0.172, 21.338], [5.646, 8.552, 16.989], [6.912, 1.551, 18.725], [5.525, -0.237, 19.133], [5.263, -0.172, 21.338], [6.631, -0.169, 22.812], [1.429, 5.082, 20.857], [9.4, 1.578, 21.049], [6.631, 6.83, 22.815], [1.561, 8.753, 18.793], [1.428, 8.58, 20.855], [11.132, 6.824, 19.115], [8.191, 6.889, 18.826], [7.928, 5.076, 22.441], [6.678, 8.58, 20.856], [10.788, 4.894, 17.126], [6.375, 6.49, 15.049], [9.074, 3.326, 22.864], [1.569, 1.644, 18.732], [8.077, -0.173, 18.945], [6.495, 1.301, 12.857], [7.24, 8.153, 15.4], [8.846, 7.551, 14.94], [9.281, 3.314, 16.998], [6.477, 1.508, 15.207], [6.71, 4.778, 15.63], [2.768, 0.002, 18.944], [10.699, 8.694, 17.365], [3.514, 7.406, 15.382], [3.108, 5.107, 16.178], [0.927, 7.014, 15.305], [3.595, 9.205, 14.621], [0.762, 2.112, 12.065], [9.752, 6.802, 17.026], [10.447, 8.731, 14.05], [7.254, 9.739, 14.37], [10.277, -0.187, 15.368], [2.95, 1.685, 16.999], [7.588, 10.14, 12.623], [5.67, 4.979, 17.253], [4.825, 8.57, 13.296]]}, "run_times": ["melt and quench of 2 cells with the learned potential PET-MAD, 64 runs (166 atoms): 2,174 to 5,168 s each on 4 vCPUs (AMD EPYC, Intel Xeon).", "r²SCAN relaxation, 128 runs (166 atoms): 127 to 1,199 s each on 16 vCPUs (AMD EPYC, Intel Xeon).", "HSE06 single point, 3 runs (166 atoms): 508 to 997 s each on 16 vCPUs (AMD EPYC, Intel Xeon)."]}